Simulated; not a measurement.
{"formula": "Pb2ZrTiO6", "space_group": "R3m", "property": "point defect", "of": {"defect": "O vacancy", "site": ["O", "9b", 0.1667, 0.8333, 0.2936]}, "method": {"name": "DD-RSH-CAM supercell at one k-point, with the atoms relaxed from where r²SCAN left them after a search in PBEsol, and corrected for its size, with r²SCAN's changes of energy in a larger supercell of 130 atoms", "program": "VASP 6.6.1, with our DFT code for the band gap and the permittivities, and pydefect 0.10.1 for the correction", "known_error": "Seven anion vacancies' levels were 0.2 eV from measured ones on average; those tests had no larger supercell and no relaxation in the hybrid."}, "notes": ["An element's sites are numbered in the order in which the structure lists them.", "The remaining notes are on the crystal's structure and ground state.", "In a wide-gap oxide of Ti, V, Nb, Ta, Mo or W, the gap in r²SCAN is typically 0 to 15% below the measured edge of absorption, by our tests."], "caution": "Some of these results are doubtful; see the notes after them.", "values": {"host_band_gap_eV": 4.36, "stable_charges": [2, 0], "further_charges_may_be_stable": true, "transition_levels": [{"charges": "+2/0", "above_valence_band_eV": 3.07, "below_conduction_band_eV": 1.28}]}, "structure": {"cell": {"a": 5.735, "c": 14.245}, "sites": [["Pb", "3a", 0, 0, 0], ["Pb", "3a", 0, 0, 0.4975], ["Zr", "3a", 0, 0, 0.7296], ["Ti", "3a", 0, 0, 0.2297], ["O", "9b", 0.1667, 0.8333, 0.2936], ["O", "9b", 0.1768, 0.8232, 0.7987]], "relaxed_in": "r²SCAN", "starting_structure": "a calculated one from the Materials Project"}, "ground_state": {"method": "r²SCAN", "program": "our DFT code", "energy_above_hull_meV_per_atom": 31, "magnetic_order": "none"}, "notes_on_the_results": {"notes": ["Charges from +2 to 0 were calculated, in a supercell of 60 atoms whose images lie 10.0 Å apart. There, at one mean-value k-point, away from Γ, VASP relaxed 13 defect structures with PBEsol, and then, with r²SCAN, the best at each charge that the defect held. A relaxation stops, often at its first step in the second functional, once it is predicted to gain under 4 meV more in the first or 8 meV in the second, and that gain is counted. One that runs out of steps may have up to 50 meV left. The size correction (after Kumagai and Oba) uses a static permittivity of 30 to 171 by axis. Each of two sites of O had its own search through the charges. The numbers here are for the site O1, on which the defect costs least in r²SCAN, to within 0.1 eV, in mid-gap.", "VASP then relaxed the perfect cell and three of the defect's structures in DD-RSH-CAM, on the same lattice. The perfect cell's atoms moved by up to 0.05 Å, which gained 0.11 eV, and the defect's structures were given the same moves beforehand. The valence-band top is the perfect cell's highest level, moved by r²SCAN's step from its k-point to the true top. The gap of 4.36 eV is DD-RSH-CAM's by our DFT code on r²SCAN's structure, less the 0.01 eV by which relaxing narrowed it at the cell's k-point. These values leave out spin–orbit coupling, which narrows the ground state's gap by 0.04 eV. DD-RSH-CAM's share of exact exchange falls from 100% at short range to 16% at long range, which is the inverse of the crystal's electronic permittivity, and is half way between at 0.3 Å. Where a band edge is made of d levels whose shell isn't full, DD-RSH-CAM's gap can be far too wide: by 1 to 3 eV in the monoxides from MnO to NiO (Liu et al., 2020, J. Phys.: Condens. Matter 32, 015502). In our tests it is 0.7 eV too wide in TiO₂, whose shell is empty, and in LiCoO₂, whose cobalt has no moment, it is 6.5 eV where HSE06 gives 4.2.", "With r²SCAN, VASP also relaxed the states that are stable or nearly so in a larger supercell, of 130 atoms whose images lie 12.8 Å apart, and corrected them likewise. That changed their energies by +0.13 eV at +2, +0.04 eV at +1 and +0.02 eV at 0. DD-RSH-CAM wasn't run in that cell, and its energies at those charges are given the same changes.", "As the Fermi level rises through the gap, the defect's charge goes from +2 to 0. (+2/0) lies 3.07 eV above the valence-band top and 1.28 eV below the conduction-band bottom. It takes more than one electron at once (negative U), and there the charge +1 lies 0.13 eV higher. No negative state was found to be stable in the gap.", "Counting from the valence-band top, the study from r²SCAN's energies, in HSE06's gap of 3.9 eV, has (+2/0) at 2.82 eV. That puts (+2/0) 1.06 eV below HSE06's conduction-band bottom.", "At a charge of +2, its nearest Ti (at first 1.87 Å away) moves about 0.4 Å outwards, and its nearest Zr (at first 2.23 Å away) moves about 0.2 Å outwards. At a charge of 0, its nearest Ti (at first 1.87 Å away) moves about 0.25 Å outwards, and its nearest Zr (at first 2.23 Å away) moves about 0.15 Å outwards.", "The defect's own relaxation in DD-RSH-CAM gained 0.14 eV at +2, 0.09 eV at +1 and 0.05 eV at 0.", "The following capture's numbers are only for information, and aren't settled, since one of its two states isn't counted as stable. At a charge of 0 the defect can capture a hole from the valence-band top, which frees 2.94 eV. The atoms then move, by 5.9 amu^½ Å in mass-weighted distance, and give 0.74 eV to phonons, so the emission peaks at 2.20 eV. Of that relaxation, 0.32 eV is the correction for the cell's size, mostly for the ions' polarisation beyond it. The motion and its forces are only those within the cell. By the forces that set off that motion, the phonons' mean energy is 47 meV, and so the Huang–Rhys factor is 16. That makes the band 0.44 eV wide at half its height in the cold, and 0.52 eV at 300 K. The two states' parabolas cross 1.6 eV up, which is the classical barrier to capture without light. Any error in DD-RSH-CAM's gap passes into these energies. This capture is at the level (+1/0), 2.94 eV above the valence-band top and 1.42 eV below the conduction-band bottom. That isn't among the levels above, since the state at a charge of +1 misses being stable by 0.13 eV where it comes nearest. In that state, with one unpaired electron and 44% of the atoms' spin on one Pb and one Ti, its nearest Ti (at first 1.87 Å away) moves about 0.35 Å outwards, and its nearest Zr (at first 2.23 Å away) moves about 0.2 Å outwards.", "No run was made at a negative charge, since the search stops where PBEsol shows no level of the defect's own for more electrons, so such a state isn't ruled out.", "The levels on the other site are only for information, and are from r²SCAN's energies in the first supercell, counted from HSE06's valence-band top. On O2 it costs 0.01 eV more in mid-gap, and has (+2/0) at 2.87 eV.", "The remaining notes are on the crystal's structure and ground state.", "Another structure of this formula, one from the Materials Project in space group P4mm, lies 10 meV per atom below the crystal."]}, "run_times": {"this_property": ["Our DFT code, r²SCAN DFPT permittivity and Born charges with their ground state (10 atoms, 4×4×4 k-mesh, 4×4×4 k-mesh for the density and further k-points of its own for the field's response): 16 s on 4 vCPUs (AMD EPYC).", "Our DFT code, RPA@r²SCAN dielectric matrix at one q-point with its ground state (10 atoms, 4 k-points, 1,214 empty bands, 150 eV screening cutoff): 10 s on 16 vCPUs (AMD EPYC).", "Our DFT code, DD-RSH-CAM single point (10 atoms, 50 k-points): 21 s on 16 vCPUs (AMD EPYC).", "Our DFT code, DD-RSH-CAM's screened stand-in single point with band energies (10 atoms, 50 k-points, bands at 3 k-points): 44 s on 16 vCPUs (AMD EPYC).", "Our DFT code, r²SCAN single point (10 atoms, 4×4×4 k-mesh): 6 s on 4 vCPUs (AMD EPYC).", "Our DFT code, HSE06 single point with band energies (10 atoms, 50 k-points, bands at 3 k-points): 34 s on 16 vCPUs (AMD EPYC).", "Our DFT code, r²SCAN single point with band energies (10 atoms, 5×5×5 k-mesh, bands at 4 k-points): 7 s on 4 vCPUs (AMD EPYC).", "Our DFT code, r²SCAN DFPT Γ-point phonons, permittivity and Born charges with their ground state (10 atoms, 4×4×4 k-mesh, 4×4×4 k-mesh for the density and further k-points of its own for the field's response): 17 s on 16 vCPUs (AMD EPYC).", "Our DFT code, r²SCAN DFPT Γ-point phonons with their ground state (10 atoms, 320 k-points): 36 s on 16 vCPUs (AMD EPYC).", "pydefect, finite-size charge corrections, 18 runs: 2 to 3 s each on 4 vCPUs (AMD EPYC), summing to 46 s.", "Its runs, timed or not, include those on the perfect crystal, and the semilocal search for the defect's structures."]}}